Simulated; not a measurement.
{"title": "Selective deposition: HfI₄ [hafnium tetraiodide] on a layer of the inhibitor SiMe₃(NMe₂) [(dimethylamino)trimethylsilane] on bare W(110)", "layer": {"each_molecule_binds_by": "SiMe₃(NMe₂) → SiC₅H₁₄N* + ½ H₂", "molecules_in_the_full_cell": 3, "molecules_per_nm2": 2.0, "note": "The layer is taken as given here, whether or not it would form and last at a process's temperature."}, "notation": "A star marks what is bound to the surface, and an inhibitor's group is written as its formula in square brackets.", "series": [{"series": "Selective deposition: HfI₄ [hafnium tetraiodide] on a layer of SiMe₃(NMe₂) [(dimethylamino)trimethylsilane] on each surface", "what_changes": "the surface"}, {"series": "Selective deposition: each precursor on a layer of SiMe₃(NMe₂) [(dimethylamino)trimethylsilane] on bare W(110)", "what_changes": "the precursor"}, {"series": "Selective deposition: HfI₄ [hafnium tetraiodide] on a layer of each inhibitor on bare W(110)", "what_changes": "the inhibitor"}], "method": {"slab": "The slab was cut from the bulk crystal, with 4 atomic layers. The lowest 2 are held at the bulk's places. Its pattern was then repeated in a wider cell. Learned potentials proposed the layer's packing. For this record DFT relaxed all but the 42 held atoms of the slab's 147 (W₈₄Si₃C₁₅H₄₂N₃), in a periodic cell of 12.94 by 12.94 Å at 118° (1.48 nm²) that is 30 Å high. Those atoms and that height are the full layer's.", "dft": "Plane-wave PAW DFT, with a cutoff of 510 eV (around which the plane waves fade out), a 2×2 mesh of k-points shifted from Γ by 0.5 and 0.5 of a step, Gaussian smearing of 0.2 eV and a dipole correction. Each gas is one molecule in a box, at the same cutoff. Structures were converged on r²SCAN+rVV10's own forces, to 0.05 eV/Å, or at worst 0.1, unless a doubt says otherwise, by our optimiser, in which a learned potential only chooses the next point. Each energy is then a single point with a search for lower electronic states, magnetic ones included. The values in optB88-vdW and rev-vdW-DF2 are such single points on r²SCAN+rVV10's structures, and not those methods' own minima or saddles.", "search": "The structures were proposed by the potential PET-MAD (PET-MAD-S 1.6, learned from r²SCAN without spin), with D3(BJ) added. For binding, the whole precursor was dropped on the layer from up to 32 starts, and the lowest were briefly annealed with the layer. A reaction's own start counts as bound too, unless the potential's way in to it has a hump that would hinder it. A lower start behind such a hump is noted, or listed as a reaction if it binds by over 1.8 eV. Each search's energies count from the lowest, in DFT, of a few forms of the layer alone, among them any lower one that it had itself made. These reactions were searched, unless a note says otherwise: the sort that is fastest on the clean face and up to two others, at the roomiest places that the layer leaves, and the likeliest of a few sorts of attack on the inhibitor. For each, the precursor was lowered into the layer from up to 32 starts, held with its bonds half made, and annealed. The lowest structures were climbed to saddles, or scanned along those bonds. Where the top was low, the precursor was also drawn back out by stages, to look for a higher point on its way in. DFT then converged the best path's top and its products, but didn't follow the path between them. A saddle has a negative curvature in DFT along the reacting bonds, and may have soft unstable motions besides. Where none was reached, the top is a structure that springs held, without the springs' energy, which can lie above or below the true saddle. Where the way in has a top too, the values are for the one whose free energy at 500 K is estimated to be higher, and each rate takes whichever is higher by its own method and temperature. A second learned potential also annealed some of the best structures, and its structure is used where DFT found that clearly lower. A lower pose or path, or another reaction altogether, may exist.", "warnings": "The optimiser's points go through the program's interface for dynamics, which can warn of a trajectory's energy whenever the search jumps to an unrelated structure. A real change of electronic state at a given structure shows against its single point, and is then listed as a doubt.", "states": "All of these are r²SCAN+rVV10's, unless a key names another method. An atom's number is its place in the cell, and a bonded neighbour is any atom within about 1.3 times the sum of the covalent radii, which at a saddle can be a mere contact. Energies count from the surface before the step, with any arriving gas far away. Atoms' moments are Hirshfeld's. The dipole is the whole cell's, and is positive where its positive end is on top. The room above a site is the mean distance to the inhibitors' nearest heavy atom from points 1.5, 3 and 4.5 Å above it, each counted up to 6 Å. Positions are those of the precursor and the atoms that hold it, with the vacuum along +z.", "rates": "Rates are by transition-state theory, from each named method's energies on r²SCAN+rVV10's structures, with a value for each temperature. The spread is the range of the methods' logarithms. rev-vdW-DF2 and optB88-vdW are close kin, so their agreement shows little. Gases are ideal, with their translation, rigid rotation, symmetry number and spin. Vibrations from the clean face are r²SCAN+rVV10's harmonic ones for the same sort of state without the inhibitor, so they leave out any entropy that crowding takes. Estimated vibrations come from a rule of ours, which turns a gas's rigid motions into soft vibrations and is fitted to calculated ones, so their prefactors are only typical ones. On 919 calculated states, most of them outside that fit, it misses the free energy's thermal part by 12% on average (about 13-fold in a rate at 280 °C), and by far more with bulky ligands, so it's shifted to match a like calculated state where there is one. Every site is taken to cover 0.2 nm², to match the calculated one, to ignore its neighbours and to trap each molecule that strikes it while it's empty. Desorption follows from that by detailed balance. “At once” marks a constant over kT/h, about 10¹³ s⁻¹, where this theory fails and no spread is given. A reaction's rate is how fast an unreacted site is converted for good, if that were its only reaction. A product can fall back until its by-product leaves, or until a further step uses it up, which is assumed to take a second. Only the time that a site spends unreacted is counted, so a rate can exceed that step's. The rate includes the wait for a molecule, so it can't exceed the collisions, and methods that all reach that limit may still differ on the barrier. Tunnelling, other conformers and a weakly bound molecule's free gliding are left out, so the spread isn't the whole error. These are single steps on an ideal face, and not rates of growth."}, "known_errors": ["This method's transition states missed our check against measurements: r²SCAN+rVV10 put 18 of 19, mostly of small molecules on silicon and metals, lower against the gas than experiments do, and was off by 0.38 eV on average (76% of their mean size, or 3.7 decades in a rate at 250 °C), and rev-vdW-DF2 by 0.30 eV (59%). A second check judged r²SCAN+rVV10's mean errors by pass marks that we fixed beforehand. Its measurements are mostly of small molecules, and its desorptions mostly of weakly bound ones, near 200 K. The 55 free-energy barriers to desorption from metals were 22% off, mostly too high, which passes, but is no better than guessing one value for all (rev-vdW-DF2 was 30% off, mostly too low, and misses). Without Au and Ag r²SCAN+rVV10's error is 32%, which would miss. The 31 on bare oxides and graphite were 18% off, which passes (rev-vdW-DF2 was 29% off, and misses). The 20 prefactors of desorption were 1.5 decades off, mostly too high, which only just passes, but is no better than guessing one value for all. The 16 free-energy barriers to a first reaction on metals were 26% off, mostly too low, which misses (rev-vdW-DF2 was 26% off, mostly too low, and misses). The 14 free-energy barriers to a layer's decomposition on metals were 51% off, mostly too high, which misses, and is no better than guessing one value for all (rev-vdW-DF2 was 50% off, and misses). The worst was four times too high, in a perfect layer that left its fragments no free site, and 3 more layers gave no value. The 10 chances that a precursor reacts at a collision were 4.2 decades off, too high in 8, which misses, and is no better than guessing one value for all (rev-vdW-DF2 was 4.0 decades off, too high in 8, and misses). About half of those references are our estimates from the dose that saturates a face, whereas the calculation is for its best site. The 12 chances that H₂ or CH₄ reacts at a collision with a metal were 1.6 decades off, too high in 12, which passes (rev-vdW-DF2 was 1.0 decades off, too high in 10, and passes). The 43 full layers' densities were 27% off, which misses. On metals the outcome was right for 42 of 43 molecules that react on heating, and 18 of 27 that leave whole, which misses. Another 5 of its slowest cases hadn't ended. No rate was checked for a precursor of Mo, Ru or Hf, on a native oxide, or for any precursor on a layer.", "The layer is one packing in a small periodic cell, on an ideal slab, and a missing molecule repeats in every cell. A real layer has a range of gaps, and boundaries and dirt, and can spread aside to make room. A co-reactant can also change it, as by hydrolysing a silane's remaining ligands. So these numbers don't say whether a real film grows. No barrier in a layer has been checked against a measurement.", "Forty cases on layers were searched again, from another seed and with twice the effort. In r²SCAN+rVV10, 76 bound states moved by 0.06 eV on average (5% of the binding), and three were lower by 0.2 to 0.9 eV. 126 reactions' tops moved by 0.15 eV (13% of their mean distance from the gas's level): 12 were lower by 0.2 to 1.3 eV, and 14 higher by 0.2 to 1.0. So the fastest rate at 250 °C moved over a hundredfold on 17 of 75 faces. Both searches share their potentials and their rules for sites, and can miss the same path.", "Outside the rates, energies are electronic ones, extrapolated to no smearing, with no zero-point, thermal or entropy terms and no spin–orbit coupling. They hold for this slab and coverage, and the slab's size wasn't varied for this case.", "These are calculated steps on ideal slabs, and no forecast of whether or where a film grows, even where the methods agree. A rule that we built on such steps called 22 of 50 published cases of selective deposition rightly (44%), where always saying “no selectivity” gets 25."], "on_the_full_layer": {"the_layer_alone": {"room_above_the_roomiest_site_Å": 2.4, "work_function_eV": 2.84, "dipole_e_Å": 1.8}, "binding": {"value": {"quantity": "adsorption energy of the whole precursor, which is negative where it binds", "eV": {"r²SCAN+rVV10": -0.46, "optB88-vdW": -0.63, "rev-vdW-DF2": -0.41}, "agreement": "The slab's 3 methods with dispersion agree on the sign, and span 0.22 eV, or 48% of r²SCAN+rVV10's value."}, "held_by": "no bond or hydrogen bond, going by distances", "shortest_distances_Å": {"its I to an inhibitor's H": 3.14}, "height_of_its_Hf_above_the_undisturbed_layer's_highest_heavy_atom_Å": 2.6, "bader_charge_of_the_bound_molecule_e": -0.13}, "reactions": [{"sort": "scission of its Hf–I bond", "equation": "HfI₄ → HfI₃* + I*"}, {"sort": "an attack at the N that anchors the inhibitor, with a ligand going to the face's W", "equation": "[C₅H₁₄NSi]* + HfI₄ → I* + [C₅H₁₄NSi]HfI₃*", "outcome": "DFT converged a saddle, which in the learned potential leads from the whole precursor to the products. The top of the way in is no saddle, but a structure with the precursor's bonds to the surface held as at the start of the learned potential's path, which was the highest point on its way in.", "values": [{"quantity": "energy of the saddle, from the layer and the gas apart", "eV": {"r²SCAN+rVV10": 0.57, "optB88-vdW": 0.66, "rev-vdW-DF2": 0.78}, "agreement": "The slab's 3 methods with dispersion agree on the sign, and span 0.21 eV, or 37% of r²SCAN+rVV10's value."}, {"quantity": "barrier, from the bound precursor to the saddle", "eV": {"r²SCAN+rVV10": 1.03, "optB88-vdW": 1.29, "rev-vdW-DF2": 1.19}, "agreement": "The slab's 3 methods with dispersion span 0.26 eV, or 25% of r²SCAN+rVV10's value."}, {"quantity": "reaction energy with all the products on the surface, from the layer and the gas apart", "eV": {"r²SCAN+rVV10": -0.56, "optB88-vdW": -0.44, "rev-vdW-DF2": -0.29}, "agreement": "The slab's 3 methods with dispersion agree on the sign, and span 0.27 eV, or 48% of r²SCAN+rVV10's value."}], "states": [{"state": "the top of the way in", "energy_eV": 0.43, "height_of_its_Hf_above_the_undisturbed_layer's_highest_heavy_atom_Å": 0.6}, {"state": "the reaction's top", "energy_eV": 0.57, "lengths_Å": {"Hf148–N98": 2.83, "Hf148–I149": 3.0, "I149–W65": 2.91}, "height_of_its_Hf_above_the_undisturbed_layer's_highest_heavy_atom_Å": 0.3, "bonded_neighbours_Å": {"W65": "10 W at 2.70 to 3.15, I149 2.91", "N98": "C99 1.45, C97 1.45, Si85 1.76", "Hf148": "H102 2.14, H103 2.18, C97 2.63, C99 2.75, I150 2.71, I151 2.72, I152 2.72, I149 3.00", "I149": "W65 2.91, W82 2.96, W66 3.04, Hf148 3.00"}, "bader_charges_e": {"W65": 0.01, "N98": -1.5, "Hf148": 1.93, "I149": -0.55}, "moments_muB": {"cell": 0.35, "W65": -0.01, "N98": 0.0, "Hf148": 0.26, "I149": 0.01}, "work_function_eV": 3.82, "dipole_e_Å": 1.01}, {"state": "the products on the surface", "energy_eV": -0.56, "lengths_Å": {"Hf148–N98": 2.21, "Hf148–I149": 4.71, "I149–W65": 2.89}, "height_of_its_Hf_above_the_undisturbed_layer's_highest_heavy_atom_Å": 1.0, "bonded_neighbours_Å": {"W65": "10 W at 2.69 to 3.16, I149 2.89", "N98": "C99 1.48, C97 1.49, Si85 1.84, Hf148 2.21", "Hf148": "N98 2.21, H103 2.22, C99 2.56, I152 2.70, I150 2.70, I151 2.72", "I149": "W82 2.80, W66 2.88, W65 2.89"}, "bader_charges_e": {"W65": 0.04, "N98": -1.48, "Hf148": 1.92, "I149": -0.47}, "moments_muB": {"cell": -0.58, "W65": 0.0, "N98": -0.01, "Hf148": -0.44, "I149": 0.0}, "work_function_eV": 3.6, "dipole_e_Å": 1.18}]}, {"sort": "the precursor's entry between the inhibitors, where it reacted as DFT relaxed it", "equation": "HfI₄ → its products* (Hf–I parted), between the inhibitors"}], "rates": {"celsius": [150, 250, 350], "gas_pressure_Pa": 10, "log10_collisions_with_a_site_per_second": [4.0, 3.9, 3.9], "the_whole_molecule": {"vibrations": "estimated", "entropy_of_adsorption_J_per_mol_K_at_250_C_and_1_bar": -193, "desorption": {"log10_rate_constant_per_second": {"r²SCAN+rVV10": ["at once", "at once", "at once"], "rev-vdW-DF2": ["at once", "at once", "at once"], "optB88-vdW": [11.6, 12.8, "at once"]}}, "log10_share_of_sites_taken_if_it_did_not_react": {"r²SCAN+rVV10": [-9.6, -10.5, -11.0], "rev-vdW-DF2": [-10.2, -11.0, -11.5], "optB88-vdW": [-7.6, -8.9, -9.7], "spread": [2.6, 2.1, 1.8]}}, "reactions": [{"equation": "HfI₄ → HfI₃* + I*"}, {"equation": "[C₅H₁₄NSi]* + HfI₄ → I* + [C₅H₁₄NSi]HfI₃*, where the inhibitor's group is in square brackets", "note": "By r²SCAN+rVV10 at 250 °C its product mostly falls back, so its rate rests on the assumed further step, and would be higher if that is quicker.", "vibrations": "estimated", "over_its_transition_state_from_the_bound_molecule": {"log10_prefactor_per_second_at_250_C": 12.1, "log10_rate_constant_per_second": {"r²SCAN+rVV10": [-0.1, 2.2, 3.8], "rev-vdW-DF2": [-2.1, 0.6, 2.5], "optB88-vdW": [-3.2, -0.3, 1.7], "spread": [3.1, 2.5, 2.1]}}, "log10_rate_per_site_per_second_if_it_were_the_only_reaction": {"r²SCAN+rVV10": [-9.8, -9.7, -10.4], "rev-vdW-DF2": [-12.5, -12.3, -12.6], "optB88-vdW": [-10.9, -10.9, -11.4], "spread": [2.7, 2.6, 2.2]}}, {"equation": "HfI₄ → its products* (Hf–I parted), between the inhibitors"}]}}, "on_the_layer_with_one_molecule_missing": {"the_layer_alone": {"room_above_the_roomiest_site_Å": 4.3, "work_function_eV": 3.26, "dipole_e_Å": 1.46}, "binding": {"value": {"quantity": "adsorption energy of the whole precursor, which is negative where it binds", "eV": {"r²SCAN+rVV10": -4.85, "optB88-vdW": -4.14, "rev-vdW-DF2": -4.31}, "agreement": "The slab's 3 methods with dispersion agree on the sign, and span 0.71 eV, or 15% of r²SCAN+rVV10's value."}, "held_by": "bonding of its Hf to the face's W and bonding of its I to the face's W", "shortest_distances_Å": {"its I to the face's W": 2.84, "its Hf to the face's W": 2.73}, "height_of_its_Hf_above_the_undisturbed_layer's_highest_heavy_atom_Å": -2.6, "bader_charge_of_the_bound_molecule_e": -0.72}, "reactions": [{"sort": "scission of its Hf–I bond", "equation": "HfI₄ → HfI₃* + I*", "outcome": "Its products didn't keep their bonds as DFT relaxed them."}], "not_searched": ["No further reaction was searched, since in the learned potential the precursor reacts freely with the face itself."], "note_on_the_rates": "The bound precursor hardly leaves at these temperatures, so its metal is taken up however slowly it then reacts.", "rates": {"celsius": [150, 250, 350], "gas_pressure_Pa": 10, "log10_collisions_with_a_site_per_second": [4.0, 3.9, 3.9], "the_whole_molecule": {"vibrations": "estimated", "entropy_of_adsorption_J_per_mol_K_at_250_C_and_1_bar": -212, "desorption": {"log10_prefactor_per_second_at_250_C": 18.8, "arrhenius_activation_energy_eV_at_250_C": {"r²SCAN+rVV10": 4.79, "rev-vdW-DF2": 4.24, "optB88-vdW": 4.08}, "log10_rate_constant_per_second": {"r²SCAN+rVV10": [-38.2, -27.3, -19.9], "rev-vdW-DF2": [-31.8, -22.1, -15.5], "optB88-vdW": [-29.8, -20.5, -14.2], "spread": [8.4, 6.8, 5.7]}}, "log10_share_of_sites_taken_if_it_did_not_react": {"r²SCAN+rVV10": [0.0, 0.0, 0.0], "rev-vdW-DF2": [0.0, 0.0, 0.0], "optB88-vdW": [0.0, 0.0, 0.0], "spread": [0.0, 0.0, 0.0]}}}, "notes_on_the_results": {"doubts": ["No reaction with lasting products was found, which doesn't show that there is none."]}}, "run_times": ["annealing of the layer with the learned potential PET-MAD and D3(BJ), 2 runs (126 to 147 atoms): 424 to 437 s each on 16 vCPUs (AMD EPYC).", "search for the precursor's poses on the layer with the learned potential PET-MAD and D3(BJ), 2 runs (131 to 152 atoms): 404 to 546 s each on 16 vCPUs (AMD EPYC).", "search for the precursor's reaction in the layer with the learned potential PET-MAD and D3(BJ), 3 runs (131 to 152 atoms): 1,447 to 4,022 s each on 16 vCPUs (AMD EPYC, Intel Xeon).", "r²SCAN+rVV10 relaxation of a molecule in the DFT code, with the learned potential PET-MAD choosing the steps (5 atoms): 16 s on 8 vCPUs (AMD EPYC).", "r²SCAN+rVV10 single point of a molecule in the DFT code, with a search for lower electronic states (5 atoms): 25 s on 8 vCPUs (AMD EPYC).", "r²SCAN+rVV10 relaxation, with the learned potential PET-MAD choosing the steps, 11 runs (126 to 152 atoms): 56 to 698 s each on 16 vCPUs (AMD EPYC, Intel Xeon).", "anneals by molecular dynamics, and relaxations with a learned potential, and not DFT, 6 runs (131 to 152 atoms): 66 to 213 s each on one shared H100.", "r²SCAN+rVV10 single point, with a search for lower electronic states, 14 runs (126 to 152 atoms): 612 to 3,755 s each on 16 vCPUs (AMD EPYC, Intel Xeon).", "r²SCAN+rVV10 held relaxation, with the learned potential PET-MAD choosing the steps, 2 runs (152 atoms): 195 to 342 s each on 16 vCPUs (AMD EPYC, Intel Xeon).", "r²SCAN+rVV10 search for a saddle in the DFT code, with the learned potential PET-MAD choosing the steps, 4 runs (131 to 152 atoms): 370 to 836 s each on 16 vCPUs (AMD EPYC, Intel Xeon).", "r²SCAN+rVV10 relaxation, with the learned potential PET-MAD choosing the steps (152 atoms): 639 s on 32 vCPUs (AMD EPYC).", "r²SCAN+rVV10 single point, with a search for lower electronic states (152 atoms): 454 s on 32 vCPUs (AMD EPYC).", "rev-vdW-DF2 single point, with a search for lower electronic states, 12 runs (126 to 152 atoms): 424 to 2,644 s each on 16 vCPUs (AMD EPYC, Intel Xeon).", "optB88-vdW single point, with a search for lower electronic states, 12 runs (126 to 152 atoms): 389 to 1,428 s each on 16 vCPUs (AMD EPYC, Intel Xeon).", "rev-vdW-DF2 single point of a molecule in the DFT code, with a search for lower electronic states (5 atoms): 19 s on 8 vCPUs (AMD EPYC).", "optB88-vdW single point of a molecule in the DFT code, with a search for lower electronic states (5 atoms): 19 s on 8 vCPUs (AMD EPYC).", "rev-vdW-DF2 single point, with a search for lower electronic states, 2 runs (152 atoms): 570 to 814 s each on 32 vCPUs (Intel Xeon).", "optB88-vdW single point, with a search for lower electronic states, 2 runs (152 atoms): 978 to 1,022 s each on 32 vCPUs (Intel Xeon)."]}